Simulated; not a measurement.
{"formula": "CsTbCdSe3", "space_group": "Cmcm", "property": "the band gap in LAK, TASK, mTASK or HLE17, semilocal stand-ins for a hybrid", "method": {"name": "a meta-GGA made for gaps, starting from the crystal as relaxed in r²SCAN+rVV10", "program": "VASP 6.6.1", "settings": {"functional": "LAK"}, "run_in": "LAK", "in_general": "Each meta-GGA is self-consistent on the ground state's structure and magnetic order, without spin–orbit coupling. Against measured gaps, our mean signed errors for s–p semiconductors and for insulators over 4.5 eV were: TASK +0.1 and −0.5 eV, mTASK +0.4 and +0.5, LAK −0.2 and −2.4, HLE17 −0.3 and −1.7, and r²SCAN −0.6 and −2.5. All were low for oxides with empty d shells, and TASK averaged −0.7 in oxides and fluorides. VASP gives the levels, and our own scripts find the band edges. Any check in GPAW calls Libxc through a wrapper of our own for LAK and HLE17, and makes some of its PAW files afresh.", "caveats": ["Our PAW files hold the 4f electrons of Tb in the core, as those of a trivalent ion, so its 4f moments and levels are left out unless a method treats that shell by name."]}, "values": {"band_gap_in_LAK_in_eV": 2.82, "excess_of_the_least_direct_gap_over_the_band_gap_in_LAK_in_eV": 0.1}, "structure": {"cell": {"a": 4.254, "b": 15.818, "c": 11.094}, "sites": [["Cs", "4c", 0, 0.257, 0.25], ["Tb", "4a", 0, 0, 0], ["Cd", "4c", 0, 0.5427, 0.25], ["Se", "4c", 0, 0.9405, 0.25], ["Se", "8f", 0, 0.3787, 0.5449]], "relaxed_in": "r²SCAN+rVV10", "starting_structure": "a measured one from the Crystallography Open Database"}, "notes_on_the_results": {"notes": ["Band gap in LAK, by VASP, on the structure that r²SCAN+rVV10 gave: 2.82 eV, indirect, from Γ to the zone-boundary point k = (0, 1, 0). The least direct gap is 2.92 eV, at the zone-boundary point k = (0, 1, 0). Here k is in the reciprocal axes of the conventional cell.", "Band gap in r²SCAN+rVV10 itself, by our DFT code in the ground state: 2.61 eV, indirect, from Γ to the zone-boundary point k = (0, 1, 0)."]}, "run_times": {"this_calculation": ["VASP, LAK ground state and band-edge search (12 atoms, 24 k-points): 4.5 min on 16 vCPUs (AMD EPYC)."]}}